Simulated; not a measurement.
{"formula": "Ca2Rh2O7", "space_group": "Fd-3m", "property": "Bader charges", "method": {"name": "r²SCAN, with Bader's analysis of the density", "program": "our DFT code", "known_error": "In our tests on over 100 crystals, our DFT code's and VASP's mean charges of an element differed by 0.01 e in the median, and by about 0.3 e at most, in perchlorates, where our DFT code's match a calculation with all the electrons."}, "notes": ["Sites are numbered by element in the order of the structure's list, and are given only where an element's atoms differ by 0.05 e or more.", "A Bader charge is not an oxidation state: in a salt it's usually smaller, and in an alloy it also counts how the atoms share the space.", "Our own script averages the atoms' charges, and gives any maximum of the density on a bond between two like atoms of a non-metal or metalloid to those atoms.", "Electrons between the atoms, as in an electride, count as an atom's unless the density has a maximum there.", "The remaining notes are on the crystal's structure and ground state.", "Without a U, r²SCAN can turn an insulating oxide or halide with moments into a metal.", "r²SCAN can give a metal moments that are too large, or that the real one lacks, and can choose the wrong order."], "caution": "The crystal's structure or ground state is in some doubt; see the notes after the results.", "structure": {"origin_choice": 2, "cell": {"a": 10.176}, "sites": [["Ca", "16c", 0, 0, 0], ["Rh", "16d", 0.5, 0.5, 0.5], ["O", "8a", 0.125, 0.125, 0.125], ["O", "48f", 0.4265, 0.125, 0.125]], "relaxed_in": "r²SCAN", "starting_structure": "a calculated one from the Alexandria database"}, "values": {"mean_charges_e": {"Ca": 1.6, "Rh": 1.85, "O": -0.99}, "charges_of_unlike_sites_e": {"O1": -1.31, "O2": -0.93}, "mean_basin_volumes_Å3": {"Ca": 11.4, "Rh": 10.3, "O": 12.6}}, "ground_state": {"method": "r²SCAN", "program": "our DFT code", "energy_above_hull_meV_per_atom": 52, "magnetic_order": "ferromagnetic"}, "notes_on_the_results": {"notes": ["The remaining notes are on the crystal's structure and ground state.", "The Rh ions lie on a symmetry axis and, by a rough count from the net moment, may have their d level partly filled. Uniform strains that split it led to no clearly lower state, but no run started from a Jahn–Teller distortion that alternates from ion to ion. So r²SCAN could have missed a gap that needs such a distortion, or an order of the orbitals or charges.", "The ground state leaves out spin–orbit coupling, which is strong on Rh, and can change or remove the moments, and with them the order and any gap."]}, "run_times": {"this_property": ["Our DFT code, r²SCAN single point with Bader charges (22 atoms, 8×8×8 k-mesh, spin-polarised): 24 s on 16 vCPUs (AMD EPYC)."]}}